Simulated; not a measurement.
{"film": "amorphous In–Si oxide (In:Si = 14:1)", "defect": "one added H", "series": "Added H atoms in amorphous In–Si oxide (In:Si = 14:1), from site to site", "method": "Plane-wave PAW DFT in our DFT code, at the one k-point (¼, ¼, ¼) and at the film's own fixed lattice. r²SCAN found the structures, with the middle of a smooth cutoff at 330 eV in the searches and then at 540 eV. HSE06, DD-PBE0 and HISS are single points at those structures, at 510 eV. DD-PBE0 has 1/ε∞ = 0.252 of exact exchange, by the film's calculated ε∞, and HISS is a double range-separated hybrid. An even number of electrons was relaxed without spin, and then tested for a lower magnetic state in r²SCAN, but in the hybrids only at saddles with a narrow gap. \"HSE06, relaxed\" is no single point, but has each structure converged again in HSE06. At each charge DFT relaxed starting structures about the site, and for a full shell that stayed there a learned potential proposed more. The lowest form at the site was taken, which needn't be the lowest in the cell. Where hops were searched, it then settled, step by step, into any lower minimum that it reaches with its electrons kept, either over less than 0.2 eV or, if that minimum is no hop away, by a way no higher than its lowest hop. Values are for the settled form unless they say otherwise. H was searched throughout one sphere, of radius 3.5 Å about an O, so its forms lie at different places. At +1 it's a hydroxyl. At −1 it was searched as H⁻ on metal, and separately as a hydroxyl beside two electrons that metals trap within 4.2 Å of the H, and a level takes the lower of those in each method unless it says otherwise. That second search mostly began by drawing two metals together as the O between them made way, or by making room for a lone pair on any Sn, Sb or Ge. It had no learned potential, hops or settling, so how fast its form arises is unknown, and charge 0 wasn't started from it. A hop moves an O or H by over 1.5 Å to another site, or changes what an H is bonded to. It keeps any trapped electrons at every minimum and saddle on its way, and in r²SCAN has a barrier back of at least 0.15 eV. Its barrier is r²SCAN's highest saddle over the start, with no zero-point energy or correction for images. Where it has several, those within 0.1 eV of that one were tested too, and some lower ones, as where its prefactor is large. Its rate adds the waiting time over any of them that lengthens the wait by a quarter or more in some method. An untested one may still be the slowest. A rate is along that one way, and counts no time in any minimum but the start. A hop's end may fall further. A single hop may be undone, so these aren't the activation energies of diffusion. Climbing-image nudged elastic bands (NEBs) ran towards the likeliest neighbouring minima. A saddle was sought at each hump, and any that converged was relaxed down both sides, until saddles, or NEBs with no hump, joined the two ends, or a few rounds had run. The lowest hops found are given, with each sort of end in turn. Rates are from harmonic transition-state theory with quantum modes and no thermal expansion, times Skodje and Truhlar's tunnelling factor for a parabolic barrier. A prefactor is one saddle's rate divided by exp(−barrier/kT), so it includes the zero-point energy, which the barrier leaves out. Every method's rate has r²SCAN's prefactor, in which any other mode within 15 cm⁻¹ of zero counts as 15. The modes are the whole cell's, at the lower cutoff. Structures and charges are r²SCAN's. A metal counts as bonded to O and to H within 2.65 and 2.45 Å for In and 2.15 and 1.95 Å for Si. A bond to O is broken or made if it passes that by 0.15 Å on both sides. Coordinates are in Å from the O, the vacant site, the H or the middle of two H.", "film's_making": "The film is modelled by 6 cubic and periodic cells of 152 atoms, with no surface and no hydrogen of their own. They're fully oxidised (In at +3, Si at +4), so no cation dopes them, and they have no carriers. A learned potential cooled each from a melt, at 30 K/ps from 1,900 to 700 K, at no pressure. Its cations began mixed at random, and cells so small can't show whether they would separate. 1 more of this film's cells was dropped for beginning to crystallise. r²SCAN relaxed the cells to zero pressure, though a cube keeps a shear stress, mostly of 1 to 2 GPa, and aged them: it put a vacancy (neutral, and +2) or a proton at each O, or a hydride beside each metal atom, relaxed, undid that and relaxed again, and kept forms that were over 0.04 eV lower with no O–O or metal–metal bond. A wider search can still find lower ones. A sputtered or ALD film isn't made so, and its structure may differ.", "known_errors": "A random sample of defects was repeated, across some tens of amorphous oxides of In or Sn with various other cations. At the same structures, 55 r²SCAN barriers differed in VASP by 0.04 eV (root mean square; 5% of their mean). Against the RPA at the same structures, 227 barriers differed by 14% of their mean in r²SCAN, 8% in HSE06, 7% in DD-PBE0 and 18% in HISS (root mean squares). On average r²SCAN's were 7% lower, and HISS's 7% higher. The following tests are of the same methods in amorphous In–Ga–Zn oxides, and not in this film. At 34 sites r²SCAN's search was repeated with twice the effort and another seed. Of their 50 lowest barriers, 37 stayed within 0.05 eV. The rest moved by a median of 24%, and three several-fold, mostly as the defect began in another form. At the full cutoff and with opposite finite differences, 12 hops' r²SCAN prefactors moved by 0.08 of a decade (root mean square; 20%), but the harmonic approximation itself wasn't tested. Converged again in cells eight times as large, in r²SCAN at the lower cutoff, 61 barriers moved by 0.10 eV (root mean square; 12% of their mean), and most where the defect rearranges the film widely. Nine more had saddles whose filled level lay over r²SCAN's conduction edge or within 0.3 eV of it, and at least four of those ionised. Even with their electrons kept at the defect, the nine fell by 25% on average (17% in HSE06 at those structures), and two by over 75%. ", "lab_check": "Nothing that this method gives for defects in this film has been checked against measurements. Against six measured amorphous oxides with Sn or Mg, HSE06's gaps were on average 31% too narrow, and HISS's and DD-PBE0's 12 and 15% off (root mean squares). What follows is of the same method in oxides of In, Ga and Zn alone. We found no measurement of single hops in a film, or of H⁻'s, so only H⁺'s long-range diffusion was tested. For H⁺ in crystalline In₂O₃, HSE06's diffusivity at 450 °C was 6 times the measured one, within our bar of 30 times, but its activation energy was 44% (0.21 eV) too high, which misses our bar of 25%. In amorphous InGaZnO₄, HSE06's diffusivity (a geometric mean of eight cells) was off from four measured ones by a factor of 12 (from the logarithms' root mean square), within the bar of 30, being about 12 times too low at 100 °C and 19 times too high at 400. Its activation energy was 54% (0.44 eV) over the slope through those four, which misses the bar of 25%, and the other methods' were 46 to 68% over. The search was widened after the first comparison, in which HSE06 had a factor of 14 and 61%. The four are from one study, by way of a later paper's figure, of films rich in H whose ratio we took to be 1:1:1, and don't lie on one line: deuterium's slope up to 200 °C is 0.89 eV, and H's from 300 °C is 1.29. In crystalline ZnO, where we set no bar as measured slopes disagree, HSE06's diffusivity at 300 °C was about 85 times two measured ones, which traps may lower. Models of films' anneals and transistors' drift that were built on like calculations have missed their tests against measurements.", "cell": {"atoms": "In56 Si4 O92", "side_Å": 12.58, "film's_density_g/cm³": 6.66}, "site": "cell 6, site 100, an O that was chosen at random, apart from its cell's others", "charges": [{"charge": "+1", "start": {"hydrogen_is": "a hydroxyl", "hydrogen": [{"nearest_O_Å": 1.019, "next_O_Å": 1.53, "between_those_O_Å": 2.54, "nearest_O's_metals": "In at 2.11 Å (5 O), In at 2.24 Å (6 O), In at 2.51 Å (6 O)", "Bader_charge_e": 0.63}]}, "search": "28 relaxations at neighbouring places, 38 NEBs and 56 saddles", "hops": [{"hop": "the proton moves to another O", "saddles_on_the_way": 1, "H_moves_Å": [2.22], "film's_change": {"furthest_move": "O by 0.37 Å"}, "saddle": {"its_unstable_mode_moves_most": "H", "hydrogen": [{"nearest_O_Å": 1.209, "next_O_Å": 1.24, "between_those_O_Å": 2.4, "nearest_O's_metals": "In at 2.09 Å (5 O), In at 2.11 Å (5 O), In at 2.39 Å (6 O)", "Bader_charge_e": 0.61}], "atoms_within_3.5_Å_of_the_moving_H_xyz": "H 0.00 0.00 0.00; O 0.32 -0.94 0.68; O 0.19 1.02 -0.69; In 2.14 0.21 -0.35; O -1.81 0.74 1.20; In -0.81 0.55 -2.40; In -0.67 -0.43 2.48; O -1.71 -1.14 -1.59; O 1.76 -1.76 -1.63; In -2.97 -0.30 -0.18; In 0.99 -2.83 0.07; O 2.28 2.24 0.54; O 0.55 1.26 2.97; O 3.11 -0.49 1.34", "imaginary_wavenumber_cm⁻¹": 1036}, "end": {"hydrogen_is": "a hydroxyl", "hydrogen": [{"nearest_O_Å": 0.993, "next_O_Å": 1.72, "between_those_O_Å": 2.71, "nearest_O's_metals": "In at 2.20 Å (5 O), In at 2.21 Å (6 O), In at 2.31 Å (6 O)", "Bader_charge_e": 0.6}]}, "end_over_the_start_eV": {"r²SCAN": 0.0, "HSE06": 0.1, "DD-PBE0": 0.1, "HISS": 0.18, "HSE06, relaxed": 0.09}, "barrier_eV": {"r²SCAN": 0.71, "HSE06": 0.76, "DD-PBE0": 0.76, "HISS": 0.85, "HSE06, relaxed": 0.76}, "barrier's_range_across_methods": {"eV": 0.13, "percent_of_their_mean": 17}, "zero-point_change_eV": -0.12, "rates": {"100 °C": {"prefactor_THz": 2400.0, "log10_of_the_rate_per_second": {"r²SCAN": 5.7, "HSE06": 5.1, "DD-PBE0": 5.1, "HISS": 3.9, "HSE06, relaxed": 5.1}, "range_in_decades": 1.8, "H's_rate_over_D's": 4.4}, "250 °C": {"prefactor_THz": 730.0, "log10_of_the_rate_per_second": {"r²SCAN": 8.0, "HSE06": 7.6, "DD-PBE0": 7.5, "HISS": 6.7, "HSE06, relaxed": 7.5}, "range_in_decades": 1.3, "H's_rate_over_D's": 2.7}, "400 °C": {"prefactor_THz": 420.0, "log10_of_the_rate_per_second": {"r²SCAN": 9.3, "HSE06": 8.9, "DD-PBE0": 8.9, "HISS": 8.3, "HSE06, relaxed": 8.9}, "range_in_decades": 1.0, "H's_rate_over_D's": 2.1}}}, {"hop": "the proton moves to another O", "saddles_on_the_way": 2, "H_moves_Å": [1.46], "film's_change": {"furthest_move": "O by 1.24 Å", "move_over_0.5_Å": "2 O", "bonds_broken": "2 In–O", "bonds_made": "2 In–O"}, "saddle": {"its_unstable_mode_moves_most": "H", "hydrogen": [{"nearest_O_Å": 1.199, "next_O_Å": 1.26, "between_those_O_Å": 2.4, "nearest_O's_metals": "In at 2.13 Å (5 O), In at 2.15 Å (6 O), In at 2.15 Å (5 O)", "Bader_charge_e": 0.6}], "atoms_within_3.5_Å_of_the_moving_H_xyz": "H 0.00 0.00 0.00; O -0.29 -1.06 0.48; O -0.07 1.26 -0.10; In -1.54 0.32 1.54; In 2.00 1.57 0.07; O -2.52 -0.17 -0.39; O 1.81 -0.24 -1.88; In -1.71 1.50 -1.58; In -1.63 -2.26 -0.69; In 0.79 -2.33 1.82; O -0.40 0.70 -3.03; O 1.75 -2.73 0.03; In 0.48 -1.38 -2.91; O 1.98 -0.69 2.51; O -0.26 0.38 3.28; O 1.79 1.89 2.27", "imaginary_wavenumber_cm⁻¹": 1001}, "end": {"hydrogen_is": "a hydroxyl", "hydrogen": [{"nearest_O_Å": 0.989, "next_O_Å": 1.87, "between_those_O_Å": 2.65, "nearest_O's_metals": "In at 2.14 Å (5 O), In at 2.33 Å (6 O), In at 2.51 Å (6 O)", "Bader_charge_e": 0.6}]}, "end_over_the_start_eV": {"r²SCAN": 0.66, "HSE06": 0.67, "DD-PBE0": 0.66, "HISS": 0.68, "HSE06, relaxed": 0.66}, "barrier_eV": {"r²SCAN": 0.9, "HSE06": 0.95, "DD-PBE0": 0.96, "HISS": 1.04, "HSE06, relaxed": 0.95}, "barrier's_range_across_methods": {"eV": 0.14, "percent_of_their_mean": 14}, "zero-point_change_eV": -0.12, "rates": {"100 °C": {"prefactor_THz": 1100.0, "log10_of_the_rate_per_second": {"r²SCAN": 2.9, "HSE06": 2.2, "DD-PBE0": 2.2, "HISS": 1.0, "HSE06, relaxed": 2.2}, "range_in_decades": 1.8, "H's_rate_over_D's": 3.9}, "250 °C": {"prefactor_THz": 390.0, "log10_of_the_rate_per_second": {"r²SCAN": 5.9, "HSE06": 5.4, "DD-PBE0": 5.4, "HISS": 4.6, "HSE06, relaxed": 5.4}, "range_in_decades": 1.3, "H's_rate_over_D's": 2.6}, "400 °C": {"prefactor_THz": 230.0, "log10_of_the_rate_per_second": {"r²SCAN": 7.6, "HSE06": 7.2, "DD-PBE0": 7.2, "HISS": 6.6, "HSE06, relaxed": 7.2}, "range_in_decades": 1.0, "H's_rate_over_D's": 2.1}}}, {"hop": "the proton moves to another O", "saddles_on_the_way": 2, "at_the_highest": "H turns on its O", "H_moves_Å": [3.69], "film's_change": {"furthest_move": "O by 1.11 Å", "move_over_0.5_Å": "1 O", "bonds_made": "1 In–O"}, "saddle": {"its_unstable_mode_moves_most": "H", "hydrogen": [{"nearest_O_Å": 0.96, "next_O_Å": 2.15, "between_those_O_Å": 2.7, "nearest_O's_metals": "In at 2.03 Å (5 O), In at 2.17 Å (6 O)", "Bader_charge_e": 0.54}], "atoms_within_3.5_Å_of_the_moving_H_xyz": "H 0.00 0.00 0.00; O 0.20 -0.94 0.06; O -1.43 0.52 -1.52; In 0.74 1.52 1.68; In -0.88 -1.64 -1.52; O 1.71 1.91 -0.42; In 0.46 1.64 -2.00; O -1.00 2.27 0.85; O 2.25 0.12 1.59; In 1.97 -1.97 0.78; O -1.66 -1.29 2.11; In -2.77 1.48 -0.04; O 2.71 -1.17 -1.12; In 3.42 0.62 -0.30", "imaginary_wavenumber_cm⁻¹": 388}, "end": {"hydrogen_is": "a hydroxyl", "hydrogen": [{"nearest_O_Å": 0.984, "next_O_Å": 1.73, "between_those_O_Å": 2.46, "nearest_O's_metals": "In at 2.09 Å (5 O), In at 2.16 Å (6 O), In at 2.44 Å (6 O)", "Bader_charge_e": 0.61}]}, "end_over_the_start_eV": {"r²SCAN": 0.46, "HSE06": 0.53, "DD-PBE0": 0.53, "HISS": 0.61}, "barrier_eV": {"r²SCAN": 0.98, "HSE06": 0.95, "DD-PBE0": 0.95, "HISS": 0.92, "HSE06, relaxed": 0.94}, "barrier's_range_across_methods": {"eV": 0.06, "percent_of_their_mean": 6}, "zero-point_change_eV": -0.01, "rates": {"100 °C": {"prefactor_THz": 21.0, "log10_of_the_rate_per_second": {"r²SCAN": 0.1, "HSE06": 0.5, "DD-PBE0": 0.5, "HISS": 0.8, "HSE06, relaxed": 0.6}, "range_in_decades": 0.8, "H's_rate_over_D's": 1.2}, "250 °C": {"prefactor_THz": 26.0, "log10_of_the_rate_per_second": {"r²SCAN": 4.0, "HSE06": 4.3, "DD-PBE0": 4.3, "HISS": 4.5, "HSE06, relaxed": 4.3}, "range_in_decades": 0.5, "H's_rate_over_D's": 1.1}, "400 °C": {"prefactor_THz": 30.0, "log10_of_the_rate_per_second": {"r²SCAN": 6.1, "HSE06": 6.4, "DD-PBE0": 6.4, "HISS": 6.6, "HSE06, relaxed": 6.4}, "range_in_decades": 0.4, "H's_rate_over_D's": 1.1}}, "notes": ["At the end, relaxing in HSE06 led to another structure, with a move of 0.7 Å, so that has no value."]}], "notes": ["It also shifts to and from a neighbouring place, over less than 0.2 eV and with too low a barrier back to count as a hop."]}, {"charge": "−1", "start": {"hydrogen_is": "H on metal", "hydrogen": [{"nearest_O_Å": 2.3, "its_metals": "In at 1.87 Å (5 O), In at 2.08 Å (5 O), In at 2.43 Å (6 O)", "Bader_charge_e": -0.48}]}, "search": "22 relaxations at neighbouring places, 7 NEBs and 8 saddles", "ionising": "It can give electrons to the conduction band, as it becomes a hydroxyl. In r²SCAN the lowest such way found has its top 0.71 eV over the start. That is only an upper bound, and has no rate, since the band lies well over its true edge at this k-point.", "hops": [{"hop": "H moves among the metals", "saddles_on_the_way": 1, "H_moves_Å": [3.05], "film's_change": {"furthest_move": "O by 0.77 Å", "move_over_0.5_Å": "2 O and 1 In", "bonds_broken": "5 In–O", "bonds_made": "2 In–O"}, "saddle": {"its_unstable_mode_moves_most": "H", "hydrogen": [{"nearest_O_Å": 2.148, "its_metals": "In at 1.70 Å (4 O), In at 2.40 Å (5 O)", "Bader_charge_e": -0.31}], "atoms_within_3.5_Å_of_the_moving_H_xyz": "H 0.00 0.00 0.00; In -0.26 1.39 -0.95; O 0.65 -1.58 1.30; O -1.82 -1.07 0.64; In -0.70 -0.36 2.27; In -0.60 -2.69 0.00; O 0.96 0.39 -2.56; O 1.54 2.32 -0.34; O 2.68 -0.73 -0.79; O -1.58 2.71 0.08; In 1.54 -1.68 -2.17; In 2.99 1.12 0.54", "imaginary_wavenumber_cm⁻¹": 183}, "end": {"hydrogen_is": "H on metal", "hydrogen": [{"nearest_O_Å": 2.318, "its_metals": "In at 1.74 Å (4 O)", "Bader_charge_e": -0.36}]}, "end_over_the_start_eV": {"r²SCAN": 0.38, "HSE06": 0.29, "DD-PBE0": 0.28, "HISS": 0.21, "HSE06, relaxed": 0.26}, "barrier_eV": {"r²SCAN": 0.68, "HSE06": 0.53, "DD-PBE0": 0.53, "HISS": 0.41, "HSE06, relaxed": 0.48}, "barrier's_range_across_methods": {"eV": 0.27, "percent_of_their_mean": 51}, "zero-point_change_eV": 0.04, "rates": {"100 °C": {"prefactor_THz": 2.7, "log10_of_the_rate_per_second": {"r²SCAN": 3.3, "HSE06": 5.2, "DD-PBE0": 5.3, "HISS": 6.9, "HSE06, relaxed": 6.0}, "range_in_decades": 3.6, "H's_rate_over_D's": 1.1}, "250 °C": {"prefactor_THz": 3.7, "log10_of_the_rate_per_second": {"r²SCAN": 6.1, "HSE06": 7.4, "DD-PBE0": 7.4, "HISS": 8.6, "HSE06, relaxed": 8.0}, "range_in_decades": 2.6, "H's_rate_over_D's": 1.1}, "400 °C": {"prefactor_THz": 4.3, "log10_of_the_rate_per_second": {"r²SCAN": 7.6, "HSE06": 8.7, "DD-PBE0": 8.7, "HISS": 9.6, "HSE06, relaxed": 9.1}, "range_in_decades": 2.0, "H's_rate_over_D's": 1.1}}}]}], "note_on_the_runs": "A run of rough relaxations has up to four, with the time of all and the steps of the longest.", "run_times": ["rough r²SCAN relaxations of a search, in our DFT code, 14 runs (153 atoms): 121 to 2,097 s each on 4 vCPUs (AMD EPYC, Intel Xeon).", "rough r²SCAN bands, with their saddles and descents, in our DFT code, 45 runs (153 atoms): 284 to 4,430 s each on 4 vCPUs (AMD EPYC, Intel Xeon).", "r²SCAN saddle search and single point, in our DFT code, 5 runs (153 atoms): 182 to 628 s each on 8 vCPUs (AMD EPYC, Intel Xeon).", "single points in HSE06, DD-PBE0, HISS, with the search for lower states, in our DFT code, 8 runs (153 atoms): 37 to 49 s each on one H100.", "HSE06 saddle search and single point, in our DFT code, 4 runs (153 atoms): 27 to 39 s each on one H100.", "r²SCAN relaxation and single point, in our DFT code, 4 runs (153 atoms): 180 to 506 s each on 8 vCPUs (AMD EPYC, Intel Xeon).", "HSE06 relaxation and single point, in our DFT code, 4 runs (153 atoms): 23 to 25 s each on one H100.", "the whole cell's rough r²SCAN force constants, by finite differences, in our DFT code, 6 runs (153 atoms): 135 to 173 s each on one H100."]}